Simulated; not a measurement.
{"formula": "LaAgSi2", "space_group": "Cmcm", "property": "electric field gradients and quadrupole couplings", "method": {"name": "r²SCAN", "program": "dft", "known_error": "In our tests on 74 crystals, 83 quadrupole couplings of various elements lay typically 10% from the measured ones, and within 25% four times in five, though small ones can be far off."}, "notes": ["The gradients are for atoms at rest. Vzz is the tensor's principal value of largest size. A coupling is the size of eQVzz/h, for the isotope's tabulated quadrupole moment Q (Stone, IAEA, INDC(NDS)-0833, 2021). A site's number counts its element's sites in the structure's order."], "caution": "Some of these results are doubtful; see the notes after them.", "values": {"sites": {"La": {"Vzz_1e21_V_per_m2": 0.56, "asymmetry": 0.31, "Vzz_axis": "along b", "isotope": "139La", "quadrupole_coupling_size_MHz": 2.81, "highest_NQR_line_MHz": 0.596}, "Ag": {"Vzz_1e21_V_per_m2": -3.1, "asymmetry": 0.42}, "Si1": {"Vzz_1e21_V_per_m2": 2.42, "asymmetry": 0.11}, "Si2": {"Vzz_1e21_V_per_m2": 3.1, "asymmetry": 0.72}}}, "structure": {"cell": {"a": 4.354, "b": 17.527, "c": 4.292}, "sites": [["La", "4c", 0, 0.099, 0.25], ["Ag", "4c", 0, 0.7521, 0.25], ["Si", "4c", 0, 0.3342, 0.25], ["Si", "4c", 0, 0.4675, 0.25]], "relaxed_in": "r²SCAN", "starting_structure": "a calculated one from the Materials Project"}, "ground_state": {"method": "r²SCAN", "program": "dft", "energy_above_hull_meV_per_atom": 0, "magnetic_order": "none"}, "notes_on_the_results": {"notes": ["At La, a coarser mesh of k-points changes the gradient by 9%.", "At Ag, Si1 and Si2, a coarser mesh of k-points may change the gradient by up to a quarter, or by 0.04 × 10²¹ V/m² where it is small."]}, "run_times": {"this_property": ["r²SCAN single point with electric field gradients, 2 runs (8 atoms): 12 s (1,152 k-points) and 16 s (2,560 k-points) on 16 vCPUs (AMD EPYC)."]}}